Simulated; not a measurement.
{"formula": "Y4GaTeS2", "space_group": "P2/m", "property": "orbital make-up of the electronic states", "method": {"name": "r²SCAN, with Löwdin's projections of the states", "program": "our DFT code", "known_error": "In our tests on 61 crystals, our DFT code and VASP agreed within 0.05 eV on a centre and 1 point on a share nine times in ten, but another choice of orbitals often changes a share by 10 to 60% of itself, and typically moves a centre by 0.1 eV, or by 0.3 for an early metal's d and 0.7 for a metal's p."}, "notes": ["Our DFT code projects the states on free atoms' orbitals, made orthogonal by Löwdin's method, and our own script averages over energy, so counts and shares are approximate.", "A shell's centre is the mean energy of the middle 80% of its filled states, over all its element's atoms, and its marks are the means around their 10% and 90% points. Its count includes its share of the bonds, so a formally empty shell has one too.", "Energies are from the Fermi level, and states are counted down to −17 eV. A shell may have gaps between its marks, so its centre is a mean and needn't be a level. Weight in a distant band can pull a mark far out, and the centre too.", "Densities of states are of both spins, and are converged to about 5%, except beside narrow peaks and in dips. Those at the Fermi level are averaged over about 0.1 eV, so beside a steep edge they take in its tail.", "The rest of the states lies in shells that aren't named, such as most elements' outer s, or in no orbital, as between the atoms. Most metals' empty p shells aren't projected on, so their neighbours' counts and shares take in part of that weight.", "The d shell of Y is wide enough to take in part of the neighbours' states, so its weight in the filled states and at the Fermi level can be too high.", "These states are calculated without spin–orbit coupling, which would split Te 5p."], "values": {"filled_shells": {"Y 4d": {"electrons_per_atom": 2.1, "centre_eV": -3.17, "lower_mark_eV": null, "upper_mark_eV": -0.5}, "Ga 4s": {"electrons_per_atom": 1.2, "centre_eV": -6.13, "lower_mark_eV": -6.9, "upper_mark_eV": -4.7}, "Ga 4p": {"electrons_per_atom": 2.5, "centre_eV": -1.29, "lower_mark_eV": -3.6, "upper_mark_eV": -0.6}, "Te 5s": {"electrons_per_atom": 1.6, "centre_eV": -12.63, "lower_mark_eV": -12.8, "upper_mark_eV": -12.1}, "Te 5p": {"electrons_per_atom": 4.5, "centre_eV": -4.21, "lower_mark_eV": -5.6, "upper_mark_eV": -3.0}, "S 3p": {"electrons_per_atom": 4.7, "centre_eV": -5.14, "lower_mark_eV": -6.1, "upper_mark_eV": -4.1}}, "states_at_the_fermi_level_per_eV_per_atom": 0.41, "mean_states_per_eV_per_atom_in_ranges_from_the_fermi_level": {"−1.5 to 0 eV": 0.48, "−0.3 to 0 eV": 0.3, "0 to 0.3 eV": 0.45, "0 to 1.5 eV": 0.5}, "shares_at_the_fermi_level_percent": {"Y 4d": 74, "Ga 4p": 14, "S 3p": 4, "Te 5p": 3, "the rest": 6}, "states_at_the_fermi_level_per_eV_per_atom_of_its_element": {"Y 4d": 0.6, "Ga 4s": 0.005, "Ga 4p": 0.44, "Te 5s": 0.005, "Te 5p": 0.085, "S 3p": 0.059}}, "structure": {"cell": {"a": 7.13, "b": 3.993, "c": 7.238, "beta": 108.66}, "sites": [["Y", "2m", 0.2688, 0, 0.7784], ["Y", "2n", 0.2601, 0.5, 0.2437], ["Ga", "1a", 0, 0, 0], ["Te", "1f", 0, 0.5, 0.5], ["S", "1e", 0.5, 0.5, 0], ["S", "1g", 0.5, 0, 0.5]], "relaxed_in": "r²SCAN", "starting_structure": "a calculated one from the Alexandria database"}, "ground_state": {"method": "r²SCAN", "program": "our DFT code", "energy_above_hull_meV_per_atom": 74, "magnetic_order": "none"}, "notes_on_the_results": {"notes": ["Part of Y 4d lies far down, among the s bands, which pull its lower mark down to −9.0 eV, so that isn't given as a value.", "Within 1.5 eV of the Fermi level the density of states, per eV and atom and averaged over about 0.1 eV, is highest (0.80) at −1.45 eV. It stays above half of that from −1.63 to −0.63 eV, which reaches beyond those 1.5 eV. Within 1.5 eV of the Fermi level it is lowest (0.25) at −0.35 eV."]}, "run_times": {"this_property": ["Our DFT code, r²SCAN single point with density of states (8 atoms, 270 k-points, 1,700-point k-mesh for the density of states): 29 s on 16 vCPUs (AMD EPYC)."]}}